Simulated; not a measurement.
{"formula": "Sr2Ag7Al12", "space_group": "P-6", "property": "Bader charges", "method": {"name": "r²SCAN, with Bader's analysis of the density", "program": "our DFT code", "known_error": "In our tests on over 100 crystals, our DFT code's and VASP's mean charges of an element differed by 0.01 e in the median, and by about 0.3 e at most, in perchlorates, where our DFT code's match a calculation with all the electrons."}, "notes": ["Sites are numbered by element in the order of the structure's list, and are given only where an element's atoms differ by 0.05 e or more.", "A Bader charge is not an oxidation state: in a salt it's usually smaller, and in an alloy it also counts how the atoms share the space.", "Our own script averages the atoms' charges, and gives any maximum of the density on a bond between two like atoms of a non-metal or metalloid to those atoms.", "Electrons between the atoms, as in an electride, count as an atom's unless the density has a maximum there."], "values": {"mean_charges_e": {"Sr": 1.35, "Ag": -1.96, "Al": 0.92}, "charges_of_unlike_sites_e": {"Ag1": -2.03, "Ag2": -1.6, "Ag3": -2.29, "Al1": 0.91, "Al2": 1.1, "Al3": 0.79, "Al4": 0.87}, "mean_basin_volumes_Å3": {"Sr": 19.0, "Ag": 28.4, "Al": 13.5}}, "structure": {"cell": {"a": 10.387, "c": 4.267}, "sites": [["Sr", "1a", 0, 0, 0], ["Sr", "1d", "1/3", "2/3", 0.5], ["Ag", "1e", "2/3", "1/3", 0], ["Ag", "3j", 0.0411, 0.4561, 0], ["Ag", "3k", 0.251, 0.2349, 0.5], ["Al", "3j", 0.131, 0.7487, 0], ["Al", "3j", 0.3754, 0.1955, 0], ["Al", "3k", 0.0244, 0.2826, 0.5], ["Al", "3k", 0.55, 0.4186, 0.5]], "relaxed_in": "r²SCAN", "starting_structure": "a calculated one from the Alexandria database"}, "ground_state": {"method": "r²SCAN", "program": "our DFT code", "energy_above_hull_meV_per_atom": 57, "magnetic_order": "none"}, "run_times": {"this_property": ["Our DFT code, r²SCAN single point with Bader charges (21 atoms, 300 k-points): 42 s on 16 vCPUs (Intel Xeon)."]}}